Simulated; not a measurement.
{"formula": "Rb2PbGeCl6", "space_group": "P1", "property": "effective masses", "method": {"name": "r²SCAN+rVV10 without spin–orbit coupling or phonons, as the bare bands' conductivity masses, averaged over each edge's carriers at 300 K", "program": "The DFT code and BoltzTraP2 26.3.1", "known_error": "Without spin–orbit coupling, masses in compounds of Tl, Pb, Bi, Po or At can be far off, and in our tests on two lead chalcogenides were about four times the measured ones or more."}, "notes": ["A carrier's mass is the harmonic mean over directions.", "The distance to the next band is the least at one k-point, among the states within 0.1 eV of the edge.", "Spin–orbit coupling on its heavy atoms can change the masses markedly.", "The remaining notes are on the crystal's structure and ground state.", "Without spin–orbit coupling, the gap in r²SCAN+rVV10 of a compound of Pb, Bi or Po can be far wider than the real one, as it is in PbTe and Bi₂Te₃.", "With spin–orbit coupling a gap in r²SCAN+rVV10 is usually too narrow, so it needn't be nearer the real one than the gap without."], "values": {"electron_mass_mₑ": 0.3, "electron_masses_by_direction_mₑ": {"along [1−1−1]": 0.11, "at 11° from [1−11]": 1.4, "at 13° from [11−1]": 1.4}, "electron_density_of_states_mass_mₑ": 0.59, "effective_density_of_conduction_states_at_300_K_per_cm3": 1.1e+19, "conduction_bottom_at": "Γ", "distance_to_the_next_conduction_band_eV": 0.2, "hole_mass_mₑ": 0.25, "hole_masses_by_direction_mₑ": {"at 11° from [1−1−1]": 0.2, "at 2° from [01−1]": 0.28, "at 12° from a": 0.29}, "hole_density_of_states_mass_mₑ": 0.24, "effective_density_of_valence_states_at_300_K_per_cm3": 3e+18, "valence_top_at": "Γ", "distance_to_the_next_valence_band_eV": 2.29}, "structure": {"cell": {"a": 7.392, "b": 7.544, "c": 7.62, "alpha": 59.76, "beta": 61.36, "gamma": 61.3}, "sites": [["Rb", "1a", 0, 0, 0], ["Rb", "1a", 0.4929, 0.5271, 0.4709], ["Pb", "1a", 0.7451, 0.7651, 0.7344], ["Ge", "1a", 0.246, 0.2695, 0.2321], ["Cl", "1a", 0.0158, 0.5303, 0.4402], ["Cl", "1a", 0.0902, 0.5456, 0.9265], ["Cl", "1a", 0.4113, 0.963, 0.5599], ["Cl", "1a", 0.4944, 0.9865, 0.0197], ["Cl", "1a", 0.562, 0.4253, 0.0526], ["Cl", "1a", 0.9244, 0.0992, 0.4225]], "relaxed_in": "r²SCAN+rVV10", "starting_structure": "a calculated one from the Alexandria database"}, "ground_state": {"method": "r²SCAN+rVV10", "program": "dft", "energy_above_hull_meV_per_atom": 50, "magnetic_order": "none"}, "run_times": {"this_property": ["r²SCAN+rVV10 single point with band energies, 5 runs (10 atoms, 3×3×3 k-mesh): from 12 s to 28 s (both of those: bands at 320 k-points) on 16 vCPUs, summing to 1.7 min.", "BoltzTraP2, band interpolation and Boltzmann transport (10 atoms, 4 bands, 647 irreducible k-points): 11 s on 4 vCPUs (AMD EPYC).", "Together these used 28 vCPU-minutes."]}}